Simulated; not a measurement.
{"formula": "Sr3Cu2Cd2As4", "space_group": "P-3m1", "property": "vacancy", "of": {"defect": "Cd vacancy", "charge": 0}, "method": {"name": "r²SCAN supercell, relaxed in a fixed cell", "program": "dft", "known_error": "In 25 pure metals the vacancy's energy was 0.3 eV from the measured one on average and up to 1.1 eV off, and five vacancies other than O's in compounds with a gap were 0.2 to 1.1 eV too low; no alloy or metallic compound was checked, and of magnetic compounds only two oxides, whose O vacancies were 0.3 and 0.9 eV too high."}, "notes": ["It is in a supercell of 77 atoms that repeats every 11.5 Å.", "In the compound the chemical potential of Cd is at most its element's, and wherever it is lower, the vacancy costs less by as much.", "This functional tends to spread holes that may really be localised, with a distortion and a deep level, and no starting structure was made to localise a single one.", "Only the neutral defect was calculated, though in a crystal with a gap a charged one may cost less."], "caution": "Some of these results are doubtful; see the notes after them.", "values": {"formation_energy_with_its_atom_put_in_its_element_eV": 0.67, "the_same_with_no_atom_moved_eV": 1.3, "element_as": "hcp Cd (space group P6_3/mmc)", "change_of_net_moment_muB": 0.0}, "structure": {"cell": {"a": 4.347, "c": 16.021}, "sites": [["Sr", "1a", 0, 0, 0], ["Sr", "2c", 0, 0, 0.2631], ["Cu", "2d", "1/3", "2/3", 0.1326], ["Cd", "2d", "1/3", "2/3", 0.5609], ["As", "2d", "1/3", "2/3", 0.3819], ["As", "2d", "1/3", "2/3", 0.8684]], "relaxed_in": "r²SCAN", "starting_structure": "a calculated one, made by putting other elements into a structure from the Materials Project or the Crystallography Open Database and relaxing it with the learned potential PET-OMat"}, "ground_state": {"method": "r²SCAN", "program": "dft", "energy_above_hull_meV_per_atom": 13, "magnetic_order": "none"}, "notes_on_the_results": {"notes": ["Relaxing moves the nearest atoms: 4 As by between 0.10 Å inwards and 0.20 Å outwards; 3 Cd by 0.25 Å inwards.", "The crystal's gap in r²SCAN is 0.50 eV, and the vacancy leaves 2.0 holes in the valence band or near it. Electrons or holes crowd the band of so small a cell, and an estimate of that, 0.75 eV, has been taken off the energy. Even so, the vacancy's energy can lie 0.5 eV from a lone one's.", "A learned potential (PET-OMat) gave DFT its first guess, and found no other low minimum by pushing the atoms around this vacancy. Two further starting structures for DFT had a new bond between two of the vacancy's anions. Those gave no clearly lower form.", "The remaining notes are on the crystal's structure and ground state.", "At its size, the gap in r²SCAN is typically 20 to 40% too narrow, by our tests, and can be under half the real one."]}, "run_times": {"this_property": ["The learned potential PET-OMat, relaxations of a supercell with a vacancy (76 atoms, 1 defect position): 36 s on 16 vCPUs (AMD EPYC).", "r²SCAN relaxation in a fixed cell, 4 runs (9 k-points): from 83 s (76 atoms, 4 steps) to 5.4 min (76 atoms, 10 steps) on 16 vCPUs (Intel Xeon), summing to 12 min.", "r²SCAN single point, 8 runs (76 atoms): from 62 s to 4.1 min (both of those: 9 k-points, spin-polarised) on 16 vCPUs (Intel Xeon), summing to 21 min.", "r²SCAN single point, 2 runs (11 atoms): 10 s (63 k-points) and 21 s (168 k-points) on 4 vCPUs (Intel Xeon).", "Together these used 9.0 vCPU-hours.", "Its runs, timed or not, include those on the perfect crystal, but not any shared ones behind its element's energy."]}}